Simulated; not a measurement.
{"formula": "Ti5Al2Sb", "space_group": "I4/mcm", "property": "altermagnetism and spin splitting", "method": {"name": "r²SCAN", "program": "dft", "known_error": "Its classing of a given order agreed with a second analysis for all 137 antiferromagnets in our tests, so it is as sure as the calculated order and structure."}, "notes": ["The values leave out spin–orbit coupling."], "caution": "The crystal's structure or ground state is in some doubt; see the notes after the results.", "values": {"is_altermagnet": false, "largest_spin_moment_within_a_sphere_μB": 0.48, "best_other_order_less_best_altermagnet_meV_per_magnetic_atom": -8.6}, "structure": {"cell": {"a": 6.925, "c": 11.612}, "sites": [["Ti", "4c", 0, 0, 0], ["Ti", "16l", 0.1596, 0.6596, 0.1541], ["Al", "8h", 0.3659, 0.8659, 0], ["Sb", "4a", 0, 0, 0.25]], "relaxed_in": "r²SCAN", "starting_structure": "a calculated one from the Alexandria database"}, "ground_state": {"method": "r²SCAN", "program": "dft", "energy_above_hull_meV_per_atom": 75, "magnetic_order": "antiferromagnetic"}, "notes_on_the_results": {"notes": ["In the calculated order, spins are parallel out to 2.85 Å, and opposed in 2/3 of the Ti2–Ti2 pairs at 3.13 Å and in all at 3.58 Å. That leaves out the Ti atoms with smaller moments. An element's sites are numbered as they come in the structure. The real crystal's pattern can be another.", "It isn't an altermagnet, since a translation takes one spin's atoms to the other's, which makes the two spins' bands the same at every k-point. Of the orders that were searched, the best altermagnet lies 8.6 meV per magnetic atom higher. That compares the best order of each sort on the structure and k-points of the search's rougher runs, and so leaves out what each gains by relaxing.", "The remaining notes are on the crystal's structure and ground state.", "DFT often gives a metal weak moments that the real one lacks, so this one's may not be real."]}}